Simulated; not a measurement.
{"formula": "Sr4V4O11", "space_group": "Pm", "property": "Bader charges", "method": {"name": "r²SCAN+U (U = 1 eV on V), with Bader's analysis of the density", "program": "our DFT code", "known_error": "In our tests on over 100 crystals, our DFT code's and VASP's mean charges of an element differed by 0.01 e in the median, and by about 0.3 e at most, in perchlorates, where our DFT code's match a calculation with all the electrons."}, "notes": ["Sites are numbered by element in the order of the structure's list, and are given only where an element's atoms differ by 0.05 e or more.", "A Bader charge is not an oxidation state: in a salt it's usually smaller, and in an alloy it also counts how the atoms share the space.", "Our own script averages the atoms' charges, and gives any maximum of the density on a bond between two like atoms of a non-metal or metalloid to those atoms.", "The remaining notes are on the crystal's structure and ground state.", "In our tests on oxides, the gap in r²SCAN with a U missed measured ones by 0.5 eV on average, and was about as often too wide as too narrow.", "r²SCAN+U can choose the wrong magnetic order, or give one to a crystal that really has none."], "caution": "The crystal's structure or ground state is in some doubt; see the notes after the results.", "structure": {"cell": {"a": 5.548, "b": 7.708, "c": 5.529, "beta": 90.72}, "sites": [["Sr", "2c", 0, 0.2295, 0], ["Sr", "2c", 0.4829, 0.2366, 0.5016], ["V", "1a", 0.506, 0, 0.9948], ["V", "1a", 0.9897, 0, 0.5014], ["V", "1b", 0.4586, 0.5, 0.0162], ["V", "1b", 0.9864, 0.5, 0.4824], ["O", "1a", 0.2489, 0, 0.2494], ["O", "1a", 0.2424, 0, 0.7568], ["O", "1a", 0.7413, 0, 0.7447], ["O", "1a", 0.7486, 0, 0.2451], ["O", "1b", 0.1974, 0.5, 0.2078], ["O", "1b", 0.2658, 0.5, 0.7266], ["O", "1b", 0.6924, 0.5, 0.3206], ["O", "2c", 0.5325, 0.2718, 0.98], ["O", "2c", 0.9871, 0.2478, 0.5087]], "relaxed_in": "r²SCAN+U (U = 1 eV on V)", "starting_structure": "a calculated one from the Open Quantum Materials Database"}, "values": {"mean_charges_e": {"Sr": 1.61, "V": 2.03, "O": -1.32}, "charges_of_unlike_sites_e": {"V1": 1.99, "V2": 2.15, "V3": 2.08, "V4": 1.89, "O1": -1.38, "O2": -1.35, "O3": -1.32, "O4": -1.32, "O5": -1.26, "O6": -1.34, "O7": -1.32, "O8": -1.31, "O9": -1.32}, "mean_basin_volumes_Å3": {"Sr": 15.7, "V": 8.1, "O": 12.8}}, "ground_state": {"method": "r²SCAN+U", "program": "our DFT code", "energy_above_hull_meV_per_atom": 31, "magnetic_order": "ferromagnetic", "kind_of_order_is_decided_in_this_method": false}, "notes_on_the_results": {"notes": ["The remaining notes are on the crystal's structure and ground state.", "The magnetic order is undecided, since the runs disagree on how the lowest states rank."]}, "run_times": {"this_property": ["Our DFT code, r²SCAN+U single point with Bader charges (19 atoms, 150 k-points, spin-polarised): 50 s on 16 vCPUs (AMD EPYC)."]}}